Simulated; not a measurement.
{"formula": "BaCa2GeBr8", "space_group": "P2/m", "property": "band gap", "method": {"name": "HSE06, without phonons or spin–orbit coupling, but for the values that name the coupling", "program": "dft", "known_error": "In our tests on 31 oxides and halides of Zn, Cd, Ga, In, Ge, Sn or Sb, HSE06's gap was nearly always narrower than the measured one, by 0.55 eV on average."}, "notes": ["Coordinates of k are in the reciprocal axes of the conventional cell."], "values": {"band_gap_eV": 3.99, "gap_type": "direct", "valence_top_at": "zone-boundary point k = (0.5, 0.5, 0)", "conduction_bottom_at": "zone-boundary point k = (0.5, 0.5, 0)", "least_direct_gap_eV": 3.99, "band_gap_with_spin_orbit_eV": 3.95}, "structure": {"cell": {"a": 6.633, "b": 8.833, "c": 6.915, "beta": 90.48}, "sites": [["Ba", "1a", 0, 0, 0], ["Ca", "2l", 0.5, 0.261, 0.5], ["Ge", "1b", 0, 0.5, 0], ["Br", "2m", 0.2649, 0, 0.6229], ["Br", "2n", 0.248, 0.5, 0.6604], ["Br", "4o", 0.2549, 0.2787, 0.1541]], "relaxed_in": "r²SCAN+rVV10", "starting_structure": "a calculated one from the Alexandria database"}, "ground_state": {"method": "r²SCAN+rVV10", "program": "dft", "energy_above_hull_meV_per_atom": 66, "band_gap_eV": 3.4, "magnetic_order": "none"}, "notes_on_the_results": {"notes": ["The gap with spin–orbit coupling is HSE06's, less the 0.04 eV that the coupling takes from the gap in r²SCAN on this structure."]}, "run_times": {"this_property": ["HSE06 single point with band energies (12 atoms, 16 k-points, bands at 6 k-points): 22 s on 16 vCPUs (Intel Xeon).", "r²SCAN single point, 2 runs (12 atoms): 12 s (24 k-points) and 27 s (96 k-points) on 4 vCPUs (Intel Xeon).", "r²SCAN single point with band energies (12 atoms, 24 k-points, bands at 69 k-points): 12 s on 16 vCPUs (Intel Xeon).", "r²SCAN single point with band energies (12 atoms, 24 k-points, bands at 15 k-points): 19 s on 4 vCPUs (Intel Xeon).", "r²SCAN+SOC single point with band energies (12 atoms, 24 k-points, with a search for the band edges over many further k-points): 21 s on 16 vCPUs (Intel Xeon).", "Together these used 19 vCPU-minutes.", "Of these, the runs added for a study of the band edges with spin–orbit coupling (methods run: r²SCAN, r²SCAN+SOC) used 13 vCPU-minutes.", "A calculation may also rest on runs that weren't added for it."]}}